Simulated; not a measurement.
{"formula": "TeSe3O", "space_group": "P1", "property": "dielectric response", "method": {"name": "r²SCAN perturbation theory for the field, and r²SCAN+rVV10 finite displacements for the vibrations, at 0 K", "program": "dft", "known_error": "In our tests against measurements, in r²SCAN, electronic permittivities of main-group and closed-shell compounds were typically 4% too high (65 crystals), and static ones under 20 were 4% off (85, mostly measured at room temperature)."}, "notes": ["In our tests on crystals that have gaps under 1.5 eV and no Pb or Bi, the electronic permittivity was up to 40% off.", "The indices and the reflectance, at normal incidence, hold well below the gap and above the vibrations, and the polarisability is by Clausius and Mossotti's relation. A single permittivity is a mean over directions, and the single index and the reflectance follow from the mean electronic permittivity. The principal indices are listed lowest first, and the birefringence is their spread.", "Tensors have x along a and y in the plane of a and b, and a Born tensor is that of the atom at its site's listed position, with a row for each direction of the field. An element's sites are numbered in the structure's order.", "The listed frequencies are harmonic, at Γ and transverse, with each degenerate set given once. Stability away from Γ wasn't calculated.", "The static permittivity is for a cell that keeps its shape, so it leaves out any part from a piezoelectric strain.", "The values leave out spin–orbit coupling.", "The remaining notes are on the crystal's structure and ground state.", "The gap in r²SCAN+rVV10 is typically 20 to 30% too narrow, by our tests.", "With spin–orbit coupling a gap in r²SCAN+rVV10 is usually too narrow, so it needn't be nearer the real one than the gap without."], "values": {"static_permittivity": 19.7, "electronic_permittivity": 8.71, "ionic_permittivity": 10.9, "refractive_index": 2.95, "principal_refractive_indices": [2.596, 2.99, 3.234], "birefringence": 0.639, "reflectance_below_the_gap": 0.244, "electronic_polarisability_Å3_per_formula_unit": 22.0, "static_permittivity_tensor": [[12.0, 1.4, -1.7], [1.4, 32.3, -1.2], [-1.7, -1.2, 14.7]], "electronic_permittivity_tensor": [[7.06, -0.51, -0.79], [-0.51, 8.8, -0.13], [-0.79, -0.13, 10.3]], "born_charges_e": [{"site": "Te1", "mean": 4.24, "tensor": [[4.43, 0.6, -0.23], [0.07, 4.58, 2.39], [-1.76, 0.58, 3.7]]}, {"site": "Te2", "mean": 5.02, "tensor": [[5.07, -0.48, -0.11], [0.08, 6.07, -1.66], [0.28, -2.69, 3.91]]}, {"site": "Se1", "mean": 0.45, "tensor": [[-0.45, -0.78, -0.24], [-0.96, 1.78, -0.74], [-0.55, -0.45, 0.02]]}, {"site": "Se2", "mean": -2.1, "tensor": [[-1.26, 0.35, 0.3], [0.02, -2.3, -0.32], [0.43, 1.17, -2.76]]}, {"site": "Se3", "mean": -0.29, "tensor": [[0.07, 0.73, 0.05], [0.68, -0.53, 0.51], [-0.05, 0.31, -0.41]]}, {"site": "Se4", "mean": -1.97, "tensor": [[-1.5, -0.21, 0.07], [-0.55, -2.77, 0.75], [0.34, 0.44, -1.63]]}, {"site": "Se5", "mean": 0.61, "tensor": [[1.2, -0.05, 0.29], [0.29, -0.49, 0.45], [0.83, 0.63, 1.13]]}, {"site": "Se6", "mean": -0.47, "tensor": [[-0.11, -0.03, 0.22], [0.15, -0.76, 0.11], [0.2, 0.49, -0.54]]}, {"site": "O1", "mean": -2.63, "tensor": [[-2.79, 1.07, 0.25], [0.96, -2.94, -0.97], [0.45, -0.44, -2.16]]}, {"site": "O2", "mean": -2.86, "tensor": [[-4.66, -1.2, -0.61], [-0.75, -2.66, -0.52], [-0.17, -0.03, -1.26]]}], "infrared_active_frequencies_cm-1": [39, 49, 57, 65, 67, 81, 89, 93, 98, 109, 128, 136, 148, 154, 167, 179, 196, 223, 228, 237, 243, 257, 269, 286, 481, 566, 641], "permittivity_that_each_adds": [0.36, 3.05, 1.06, 0.64, 0.04, 0.26, 0.88, 0.15, 0.45, 0.33, 0.14, 0.37, 0.04, 0.44, 0.37, 0.29, 0.64, 0.02, 0.2, 0.03, 0.22, 0.08, 0.01, 0.24, 0.22, 0.29, 0.12], "other_optical_frequencies_cm-1": [], "highest_polar_longitudinal_frequency_cm-1": 660}, "structure": {"cell": {"a": 4.292, "b": 6.213, "c": 9.954, "alpha": 101.27, "beta": 98.02, "gamma": 95.71}, "sites": [["Te", "1a", 0, 0, 0], ["Te", "1a", 0.3267, 0.5529, 0.8576], ["Se", "1a", 0.1193, 0.5622, 0.3597], ["Se", "1a", 0.2708, 0.9002, 0.7171], ["Se", "1a", 0.2645, 0.2219, 0.4055], ["Se", "1a", 0.4219, 0.3339, 0.0748], ["Se", "1a", 0.8498, 0.7148, 0.5411], ["Se", "1a", 0.8767, 0.9728, 0.251], ["O", "1a", 0.3326, 0.8015, 0.0154], ["O", "1a", 0.7718, 0.6078, 0.887]], "relaxed_in": "r²SCAN+rVV10", "starting_structure": "a calculated one from the Alexandria database"}, "ground_state": {"method": "r²SCAN+rVV10", "program": "dft", "energy_above_hull_meV_per_atom": 111, "magnetic_order": "none"}, "notes_on_the_results": {"notes": ["Of the 10.9 that the ions add to the mean permittivity, 3.05 comes from the vibration at 49 cm⁻¹ (kinetic energy 59% Se and 38% Te), 1.06 from that at 57 cm⁻¹ (66% Se and 30% Te) and 0.88 from that at 89 cm⁻¹ (79% Se and 18% Te). The lowest vibration that adds 0.1 or more is at 39 cm⁻¹ (67% Se and 30% Te), and adds 0.36. The polar vibrations' mean frequency, weighted by what each adds and taken over inverse squares, is 68 cm⁻¹.", "The lowest optical vibration's kinetic energy is 67% Se and 30% Te, and the highest one's 94% O."]}, "run_times": {"this_property": ["r²SCAN+rVV10 finite-difference Γ-point phonons with their ground state (10 atoms, 80 k-points): 3.4 min on 16 vCPUs (AMD EPYC).", "r²SCAN DFPT permittivity and Born charges with their ground state (10 atoms, 80 k-points, further k-points of its own for the field's response): 6 s on one H100 GPU.", "Together these used 54 vCPU-minutes and 6 s of an H100."]}}